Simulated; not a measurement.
{"formula": "Ce3Mn2P2N3", "space_group": "I4/mmm", "property": "relaxed structure and formation energy", "method": {"name": "r²SCAN", "program": "dft", "known_error": "On magnetic metals in our tests, it missed measured formation enthalpies by 0.08 eV per atom and volumes by 2% on average. Its competing phases and elements may have used any of our builds. Put on one zero, their energies agreed within 0.13 meV per atom in nine of ten, but about one magnetic run in fifty ended in another state."}, "notes": ["A learned potential took the relaxation's first steps, and DFT finished it. No distortion of lower symmetry was looked for, except any that an order of spins or orbitals brings, so the crystal may be unstable against one.", "The hull is built from a list of measured and predicted phases of these elements, in the same method. Most of those were relaxed by a learned potential and then loosely by DFT, which in a few left the potential's cell as it was.", "In our tests the cohesive energies of 22 transition metals missed by 0.4 eV per atom on average, and a compound carries its elements' errors in proportion.", "The states at the Fermi level are averaged over about 0.1 eV.", "A label such as Ce1 counts that element's sites, in the structure's order.", "Our list of phases has no other structure of this formula, so none was compared.", "r²SCAN leaves the 4f electron of trivalent Ce at the Fermi level, which can make an insulator a metal. A partly filled 4f shell has several states in r²SCAN, and a calculation can end in one that is up to 0.1 eV per atom above the lowest.", "r²SCAN can give a metal moments that are too large, or that the real one lacks, and can choose the wrong order.", "The moment on Ce is the spin alone, without the orbital moment, which opposes the spin and is usually larger."], "caution": "Some of these results are doubtful; see the notes after them.", "values": {"formation_energy_eV_per_atom": -1.328, "energy_above_hull_meV_per_atom": 53, "cohesive_energy_eV_per_atom": 5.28, "band_gap_eV": 0.0, "states_at_fermi_level_per_eV_per_atom": 0.42, "unenhanced_sommerfeld_coefficient_mJ_per_K2_per_mol_of_atoms": 0.99, "density_g_per_cm3": 7.05, "volume_Å3_per_atom": 14.93, "magnetic_order": "ferrimagnetic", "kind_of_order_is_decided_in_this_method": false, "net_moment_μB_per_formula_unit": 1.12, "dimensions_of_bonding": 3, "is_polar": false, "nearest_neighbours_Å": {"P–N": 1.72, "Mn–P": 2.27, "Ce–N": 2.38}, "neighbours": {"Ce1": "6 N (2 at 2.38 and 4 at 2.63 Å) and 12 Ce (8 at 3.68 and 4 at 3.72 Å) [CeN₆ octahedron, uneven bonds]", "Ce2": "5 N (1 at 2.58 and 4 at 2.64 Å), 4 P at 3.04 Å, 4 Mn at 3.38 Å and 8 Ce (4 at 3.68 and 4 at 3.72 Å)", "Mn": "4 P at 2.27 Å, 4 Mn at 2.63 Å and 4 Ce at 3.38 Å [MnP₄ tetrahedron]", "P": "1 N at 1.72 Å, 4 Mn at 2.27 Å and 4 Ce at 3.04 Å", "N1": "6 Ce (2 at 2.58 and 4 at 2.63 Å)", "N2": "1 P at 1.72 Å and 5 Ce (1 at 2.38 and 4 at 2.64 Å)"}, "lowest_mixture_of_other_formulas": [{"formula": "CeMn2PN", "space_group": "Cmcm", "share_of_atoms": 0.409, "formation_energy_eV_per_atom": -1.103, "structure_is_from": "Alexandria"}, {"formula": "Ce2MnN3", "space_group": "Immm", "share_of_atoms": 0.218, "formation_energy_eV_per_atom": -1.484, "structure_is_from": "the Materials Project"}, {"formula": "Ce2PN4", "space_group": "Pnma", "share_of_atoms": 0.191, "formation_energy_eV_per_atom": -1.49, "structure_is_by_analogy": true}, {"formula": "CeP", "space_group": "Fm-3m", "share_of_atoms": 0.182, "formation_energy_eV_per_atom": -1.767, "structure_is_from": "the Materials Project"}], "energy_above_that_mixture_meV_per_atom": 53}, "structure": {"cell": {"a": 3.717, "c": 21.616}, "sites": [["Ce", "2a", 0, 0, 0], ["Ce", "4e", 0, 0, 0.3808], ["Mn", "4d", 0, 0.5, 0.25], ["P", "4e", 0, 0, 0.1896], ["N", "2b", 0, 0, 0.5], ["N", "4e", 0, 0, 0.11]], "relaxed_in": "r²SCAN", "before_relaxation": {"source": "a calculated one, made by putting other elements into a structure from the Materials Project or the Crystallography Open Database and relaxing it with the learned potential PET-OMat", "space_group": "I4/mmm", "cell": {"a": 3.706, "c": 21.206}, "sites": [["Ce", "2a", 0, 0, 0], ["Ce", "4e", 0, 0, 0.3795], ["Mn", "4d", 0, 0.5, 0.25], ["P", "4e", 0, 0, 0.192], ["N", "2b", 0, 0, 0.5], ["N", "4e", 0, 0, 0.1101]]}}, "notes_on_the_results": {"notes": ["Through its 6 N, Ce1 shares edges with 12 Ce, and corners with 4 Ce (Ce–N–Ce 180°). Through its 5 N, Ce2 shares edges with 8 Ce, and corners with 5 Ce (Ce–N–Ce 171 to 180°). That count leaves out Mn and P.", "The formation energy is relative to fcc Ce, antiferromagnetic δ-Mn (lower in r²SCAN than its usual form), black P (measured enthalpies usually start from red P or else from white P, which lies higher) and N₂ molecules.", "The magnetic order is undecided, since the lowest states are too close to rank with confidence."]}, "run_times": {"relaxation_and_ground_state": ["r²SCAN single point, 11 runs (10 atoms, spin-polarised): from 60 s (72 k-points) to 5.2 min (243 k-points, light settings) on 4 vCPUs (Intel Xeon), summing to 24 min.", "r²SCAN single point, 6 runs (spin-polarised): from 37 s (10 atoms, 675 k-points) to 2.2 min (20 atoms, 100 k-points, light settings) on 16 vCPUs, summing to 8.2 min.", "r²SCAN relaxation, 2 runs (10 atoms, 256 k-points, spin-polarised): 97 s (7 steps) and 2.2 min (9 steps) on 16 vCPUs.", "r²SCAN single point, 5 runs (10 atoms, 200 k-points, light settings): from 10 s to 24 s (spin-polarised) on 4 vCPUs (Intel Xeon), summing to 85 s.", "r²SCAN single point, 6 runs (spin-polarised): from 9 s to 31 s (both of those: 20 atoms, 100 k-points, light settings) on 16 vCPUs, summing to 2.1 min.", "r²SCAN relaxation, 2 runs (spin-polarised, 6 steps): 25 s (10 atoms, 256 k-points) and 49 s (20 atoms, 128 k-points) on 16 vCPUs (Intel Xeon).", "r²SCAN relaxation (10 atoms, 256 k-points, 6 steps): 28 s on 4 vCPUs (Intel Xeon).", "r²SCAN single point with band energies (10 atoms, 675 k-points, bands at 152 k-points, spin-polarised): 15 s on 16 vCPUs (AMD EPYC).", "Together these used 5.9 vCPU-hours."]}}